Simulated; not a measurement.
{"formula": "TbYGeBr2", "space_group": "P3m1", "property": "relaxed structure and formation energy", "method": {"name": "r²SCAN+rVV10", "program": "our DFT code", "known_error": "On layered crystals in our tests, it missed measured formation enthalpies by 0.08 eV per atom and volumes by 1.9% on average. Its competing phases and elements may have used any of our builds. Put on one zero, their energies agreed within 0.13 meV per atom in nine of ten, but about one magnetic run in fifty ended in another state."}, "notes": ["The hull is built from a list of measured and predicted phases of these elements, in the same method. Most of those were relaxed by a learned potential and then loosely by DFT, which in a few left the potential's cell as it was.", "A label such as Br1 counts that element's sites, in the structure's order.", "Our list of phases has no other structure of this formula, so none was compared.", "Tb is calculated as trivalent, with its 4f electrons held in the core, so their moment and levels are left out. Its PAW file is pslibrary's, regenerated with an added f projector that was set by agreement with VASP.", "Holding 4f in the core leaves false steps in formation energy from one lanthanide to the next. The energy above the hull mostly cancels these steps. A frozen 4f shell overstates the lanthanides' contraction. In our r²SCAN tests against measured cells, insulators' volumes were typically 2% too large with Pr or Nd and 1 to 2% too small with Dy to Tm, against 0.5% too large with Y, La or Lu."], "caution": "Some of these results are doubtful; see the notes after them.", "structure": {"cell": {"a": 4.122, "c": 9.796}, "sites": [["Tb", "1a", 0, 0, 0], ["Y", "1b", "1/3", "2/3", 0.325], ["Ge", "1c", "2/3", "1/3", 0.1626], ["Br", "1a", 0, 0, 0.5031], ["Br", "1b", "1/3", "2/3", 0.8211]], "relaxed_in": "r²SCAN+rVV10", "before_relaxation": {"source": "a calculated one from the Open Quantum Materials Database", "space_group": "P3m1", "cell": {"a": 4.153, "c": 10.157}, "sites": [["Tb", "1a", 0, 0, 0], ["Y", "1b", "1/3", "2/3", 0.3165], ["Ge", "1c", "2/3", "1/3", 0.1584], ["Br", "1a", 0, 0, 0.4897], ["Br", "1b", "1/3", "2/3", 0.826]]}}, "values": {"formation_energy_eV_per_atom": -1.697, "energy_above_hull_meV_per_atom": 0, "band_gap_eV": 0.26, "gap_is_direct": false, "least_direct_gap_eV": 0.67, "density_g_per_cm3": 5.53, "volume_Å3_per_atom": 28.82, "magnetic_order_without_4f_moments": "none", "dimensions_of_bonding": 2, "is_polar": true, "nearest_neighbours_Å": {"Tb–Ge": 2.86, "Y–Ge": 2.86, "Y–Br": 2.95, "Tb–Br": 2.96}, "neighbours": {"Tb": "3 Ge at 2.86 Å and 3 Br at 2.96 Å", "Y": "3 Ge at 2.86 Å and 3 Br at 2.95 Å", "Ge": "3 Y at 2.86 Å and 3 Tb at 2.86 Å", "Br1": "3 Y at 2.95 Å", "Br2": "3 Tb at 2.96 Å"}, "shortest_distances_of_other_pairs_Å": {"Tb–Y": 3.97}, "lowest_mixture_of_other_formulas": [{"formula": "Tb2GeBr2", "space_group": "P-3m1", "share_of_atoms": 0.5, "formation_energy_eV_per_atom": -1.697, "structure_is_by_analogy": true}, {"formula": "Y2GeBr2", "space_group": "R-3m", "share_of_atoms": 0.5, "formation_energy_eV_per_atom": -1.698, "structure_is_by_analogy": true}], "energy_above_that_mixture_meV_per_atom": 0}, "notes_on_the_results": {"notes": ["DFT reaches this structure both by itself and after a learned potential has taken the relaxation's first steps. No distortion of lower symmetry was looked for, except any that an order of spins or orbitals brings, so the crystal may be unstable against one.", "With a gap as narrow as this crystal's, r²SCAN+rVV10 can put the wrong valley lowest, as it does in Ge.", "Through its 3 Br, Tb shares corners with 6 Tb (Tb–Br–Tb 88°). Through its 3 Br, Y shares corners with 6 Y (Y–Br–Y 89°). That count leaves out Ge.", "The strongest bonds, judged by their lengths, form layers, and the shortest contact between those is Br–Br at 3.92 Å.", "The formation energy is relative to hcp Tb (taken without spin, though weak 5d moments would lower that metal by about 20 meV per atom in r²SCAN with 4f frozen), hcp Y (ferromagnetic in r²SCAN+rVV10, unlike the real metal; the moments lower that metal by about 40 meV per Y atom), diamond Ge and solid Br₂.", "No moments survive from a start with parallel spins.", "The band gap is indirect, from Γ to M. The least direct gap lies at M.", "In r²SCAN+rVV10, a gap as narrow as this crystal's is often half the real one, or less."]}, "run_times": {"relaxation_and_ground_state": ["The learned potential PET-OMat, first guess at the structure, which DFT may not use (5 atoms): 11 s on 4 vCPUs (AMD EPYC).", "Our DFT code, r²SCAN+rVV10 single point, 6 runs (5 atoms): from 8 s (72 k-points, light settings) to 21 s (72 k-points, spin-polarised) on 4 vCPUs (Intel Xeon), summing to 95 s.", "Our DFT code, r²SCAN+rVV10 relaxation, 5 runs (5 atoms): from 10 s (144 k-points, 2 steps) to 32 s (144 k-points, 8 steps) on 4 vCPUs (Intel Xeon), summing to 1.8 min.", "Our DFT code, r²SCAN+rVV10 single point with band energies, 2 runs (5 atoms, 243 k-points): 12 s (bands at 26 k-points) and 20 s (bands at 111 k-points) on 4 vCPUs (Intel Xeon).", "Together these used 16 vCPU-minutes."]}}